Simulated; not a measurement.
{"formula": "AgAsO3", "space_group": "C2/m", "property": "relaxed structure and formation energy", "method": {"name": "r²SCAN", "program": "dft", "known_error": "On oxides and halides in our tests, it missed measured formation enthalpies by 0.07 eV per atom and volumes by 1% on average. Its competing phases and elements may have used one too. Put on one zero, their energies agreed within 0.13 meV per atom in nine of ten, but about one magnetic run in fifty ended in another state."}, "notes": ["A learned potential took the relaxation's first steps, and DFT finished it. No distortion of lower symmetry was looked for, except any that an order of spins or orbitals brings, so the crystal may be unstable against one.", "The hull is built from a list of measured and predicted phases of these elements, in the same method. Most of those were relaxed by a learned potential and then loosely by DFT, which in a few left the potential's cell as it was.", "In our tests the cohesive energies of 22 transition metals missed by 0.4 eV per atom on average, and a compound carries its elements' errors in proportion.", "A label such as O1 counts that element's sites, in the structure's order.", "The formation energy is relative to fcc Ag, black As (not its usual form) and O₂ molecules.", "r²SCAN puts Cu's and Ag's filled d levels too high, so such a compound's gap is typically 0.8 to 1.5 eV too narrow, and can close."], "caution": "Some of these results are doubtful; see the notes after them.", "structure": {"cell": {"a": 4.998, "b": 8.443, "c": 6.243, "beta": 112.3}, "sites": [["Ag", "4i", 0.2101, 0, 0.4165], ["As", "4g", 0, 0.3299, 0], ["O", "4i", 0.3041, 0, 0.8196], ["O", "8j", 0.2218, 0.3085, 0.8219]], "relaxed_in": "r²SCAN", "before_relaxation": {"source": "a calculated one from the Open Quantum Materials Database", "space_group": "C2/m", "cell": {"a": 5.052, "b": 8.566, "c": 6.189, "beta": 112.9}, "sites": [["Ag", "4i", 0.2085, 0, 0.4116], ["As", "4g", 0, 0.3298, 0], ["O", "4i", 0.3013, 0, 0.8155], ["O", "8j", 0.2167, 0.3069, 0.8152]]}}, "values": {"formation_energy_eV_per_atom": -0.98, "energy_above_hull_meV_per_atom": 7, "cohesive_energy_eV_per_atom": 3.83, "band_gap_eV": 0.87, "gap_is_direct": true, "least_direct_gap_eV": 0.87, "density_g_per_cm3": 6.29, "volume_Å3_per_atom": 12.19, "magnetic_order": "none", "dimensions_of_bonding": 3, "is_polar": false, "nearest_neighbours_Å": {"As–O": 1.83, "Ag–O": 2.31}, "neighbours": {"Ag": "4 O (2 at 2.31, 1 at 2.38 and 1 at 2.43 Å) and 2 Ag at 2.68 Å [AgO₄, with angles of 89, 112 and 132°]", "As": "6 O (2 at 1.83, 2 at 1.85 and 2 at 1.86 Å) [AsO₆ octahedron, angles 79 to 101°]", "O1": "2 As at 1.86 Å (101° apart) and 2 Ag at 2.38 and 2.43 Å", "O2": "2 As at 1.83 and 1.85 Å (101° apart) and 1 Ag at 2.31 Å"}, "lowest_mixture_of_other_formulas": [{"formula": "Ag3AsO4", "space_group": "C2/c", "share_of_atoms": 0.533, "formation_energy_eV_per_atom": -0.757, "structure_is_by_analogy": true}, {"formula": "As2O5", "space_group": "P2_12_12_1", "share_of_atoms": 0.467, "formation_energy_eV_per_atom": -1.209, "structure_is_from": "the Materials Project"}], "energy_above_that_mixture_meV_per_atom": -12}, "measured": ["Measured on AgAsO3 (Pca21): volume 13.57 Å³/atom (diffraction)."], "notes_on_the_results": {"notes": ["In a separate calculation of its elastic constants at 0 K, a strain lowered the structure's energy, so it came out mechanically unstable. These values are for it undistorted.", "The crystal lies 7 meV per atom above another structure of this formula, one from the Materials Project in space group R-3. That structure has a formation energy of −0.987 eV per atom and 11.9 Å³ per atom, and is listed with 10 atoms in its primitive cell. On its own mesh of k-points, that structure's gap is 1.0 eV in r²SCAN.", "Another structure of this formula, in space group Pca2_1, lies 14 meV per atom above the crystal.", "No lower state came from starting with parallel or opposed spins.", "The band gap is direct, at Γ."]}, "run_times": {"relaxation_and_ground_state": ["The learned potential PET-MAD, first guess at the structure, which DFT may not use (10 atoms): 17 s on 4 vCPUs (AMD EPYC).", "r²SCAN single point, 4 runs (10 atoms): from 8 s (100 k-points, spin-polarised) to 13 s (100 k-points, spin-polarised, light settings) on 4 vCPUs (AMD EPYC), summing to 39 s.", "r²SCAN relaxation (10 atoms, 180 k-points, 6 steps): 8 s on 16 vCPUs (AMD EPYC).", "r²SCAN single point with band energies (10 atoms, 192 k-points, bands at 336 k-points): 13 s on 16 vCPUs (AMD EPYC).", "r²SCAN single point with band energies (10 atoms, 192 k-points, bands at 6 k-points): 10 s on 4 vCPUs (AMD EPYC).", "Together these used 10 vCPU-minutes."]}}